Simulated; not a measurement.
{"formula": "Na2MnGe2S6", "space_group": "Cc", "property": "refractive index and optical absorption", "method": {"name": "r²SCAN by independent particles, moved to HSE06's gap, without excitons, local fields, phonons or spin–orbit coupling", "program": "dft", "known_error": "We have no test on magnets, and in our tests on 54 other crystals with direct gaps over 1.2 eV, it missed the refractive index measured below the gap by 3% on average."}, "notes": ["In a magnet one shift for all transitions is crude, and those within an ion's own shell, which colour many such crystals, are missing.", "The onsets share the error of HSE06's gap. In our tests on eight chalcogenides of divalent manganese, HSE06 missed the measured gap by 0.3 eV on average, and was about 1 eV too narrow in the one oxide.", "The remaining notes are on the crystal's structure and ground state.", "r²SCAN can choose the wrong magnetic order, or give one to a crystal that really has none."], "caution": "The crystal's structure or ground state is in some doubt; see the notes after the results.", "structure": {"cell": {"a": 7.301, "b": 12.51, "c": 11.58, "beta": 99.36}, "sites": [["Na", "4a", 0, 0.0064, 0], ["Na", "4a", 0.1147, 0.3005, 0.6343], ["Mn", "4a", 0.1729, 0.2476, 0.2906], ["Ge", "4a", 0.0462, 0.3594, 0.0129], ["Ge", "4a", 0.3691, 0.0229, 0.764], ["S", "4a", 0.1089, 0.059, 0.2761], ["S", "4a", 0.1269, 0.4319, 0.8497], ["S", "4a", 0.3033, 0.3364, 0.1356], ["S", "4a", 0.3675, 0.2813, 0.4766], ["S", "4a", 0.3684, 0.1898, 0.8134], ["S", "4a", 0.3942, 0.0022, 0.0733]], "relaxed_in": "r²SCAN", "starting_structure": "a guess, made by putting other elements into another crystal's structure, and relaxing or resizing it with learned potentials"}, "values": {"refractive_index_at_long_wavelengths": 2.13, "electronic_permittivity": 4.52, "refractive_index_at_589_nm": 2.21, "refractive_index_at_589_nm_by_polarisation": {"at 37° from a": 2.18, "at 47° from c": 2.23, "along b": 2.24}, "birefringence_at_long_wavelengths": 0.046, "birefringence_at_589_nm": 0.057, "abbe_number": 17, "onset_of_direct_absorption_at_1_per_μm_eV": 3.28, "onset_above_band_gap_eV": 0.08, "onset_of_direct_absorption_at_10_per_μm_eV": 4.29, "direct_absorption_at_589_nm_per_μm": 0, "efficiency_of_an_ideal_solar_cell_0.5_μm_thick_by_direct_absorption_percent": 2.2}, "ground_state": {"method": "r²SCAN", "program": "dft", "energy_above_hull_meV_per_atom": 1, "magnetic_order": "antiferromagnetic"}, "notes_on_the_results": {"notes": ["Every transition is moved up by 0.96 eV, which makes the least direct gap 3.20 eV, as in HSE06. That is also its band gap.", "The transition across r²SCAN's least direct gap is weak: its Kane energy 2|p|²/m is 0.19 eV, as a mean over polarisations. The first transition at that point whose mean Kane energy is 1 eV or more lies 1.34 eV higher.", "Some polarisation reaches 1 per μm at 3.26 eV, and at 3.41 eV all of them do, a spread of 0.14 eV. The first polarisation lies along b and the last perpendicular to the bc plane, 90° apart.", "Up to 10 eV, the mean ε₂, smoothed by 0.1 eV, has a peak of 7.1 at 8.0 eV.", "Sunlight (AM1.5G) offers 1.1 mA/cm² above the band gap of 3.20 eV, of which a film 500 nm thick on a mirror, with no reflection at its front, absorbs 0.8. With only the radiative loss of a perfect absorber with that gap, a film's efficiency would be 2.2%.", "The remaining notes are on the crystal's structure and ground state.", "Without a U, the gap in r²SCAN of a compound with moments on an open d shell can be several times too narrow."]}, "run_times": {"this_property": ["HSE06 single point with band energies (44 atoms, 6 k-points, bands at 8 k-points, spin-polarised): 2.5 min on 32 vCPUs (Intel Xeon).", "r²SCAN single point with independent-particle optics (44 atoms, 48 k-points, 24-point k-mesh for the optics, 405 bands, k·p interpolation between the k-points, spin-polarised): 7.3 min on 16 vCPUs (Intel Xeon).", "r²SCAN single point with independent-particle optics (44 atoms, 48 k-points, 1 k-point for the optics, 94 empty bands, spin-polarised): 2.9 min on 16 vCPUs (Intel Xeon).", "Together these used 4.0 vCPU-hours."]}}